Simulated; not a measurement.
{"formula": "Ca2V2O7", "space_group": "C2/m", "property": "point defect", "of": {"defect": "O vacancy", "site": ["O", "2c", 0, 0, 0.5]}, "method": {"name": "HSE06 supercell at one k-point, with the atoms held where r²SCAN left them after a search in PBEsol, and corrected for its size", "program": "VASP 6.6.1, with our DFT code for the band gap and the permittivities, and pydefect 0.10.1 for the correction", "known_error": "Seven anion vacancies' levels were 0.5 eV from measured ones on average."}, "notes": ["Charges from +2 to 0 were calculated, in a supercell of 66 atoms whose images lie 9.9 Å apart. There, at one mean-value k-point, away from Γ, VASP relaxed nine defect structures with PBEsol, and then, with r²SCAN, the best at each charge that the defect held. A relaxation stops, often at its first step in the second functional, once it is predicted to gain under 4 meV more in the first or 8 meV in the second, and that gain is counted. One that runs out of steps may have up to 50 meV left. The size correction (after Kumagai and Oba) uses a static permittivity of 8.1 to 10.2 by axis. Of three sites it is on the one that is lowest at a charge of +2, by 1.35 and 1.49 eV in PBEsol. Its other charges were started only there, and on another site its levels may differ.", "In such a compound of V, HSE06's gap may be too wide as well as too narrow, and the levels' depths err with it.", "The remaining notes are on the crystal's structure and ground state.", "In our tests on thirteen oxides of pentavalent V, the gap in r²SCAN was from 13% narrower than the measured one to 30% wider, and more often wider."], "caution": "Some of these results are doubtful; see the notes after them.", "values": {"host_band_gap_eV": 4.78, "stable_charges": [2, 1, 0], "further_charges_may_be_stable": true, "transition_levels": [{"charges": "+2/+1", "above_valence_band_eV": 3.65, "below_conduction_band_eV": 1.12}, {"charges": "+1/0", "above_valence_band_eV": 4.24, "below_conduction_band_eV": 0.53}]}, "structure": {"cell": {"a": 7.221, "b": 9.262, "c": 4.951, "beta": 102.31}, "sites": [["Ca", "4g", 0, 0.3054, 0], ["V", "4i", 0.225, 0, 0.4105], ["O", "2c", 0, 0, 0.5], ["O", "4i", 0.3864, 0, 0.7123], ["O", "8j", 0.2408, 0.1503, 0.2227]], "relaxed_in": "r²SCAN", "starting_structure": "a calculated one from the Alexandria database"}, "ground_state": {"method": "r²SCAN", "program": "our DFT code", "energy_above_hull_meV_per_atom": 0, "magnetic_order": "none"}, "notes_on_the_results": {"notes": ["VASP then ran HSE06 on three of the defect's structures and on the perfect cell, with the atoms held. Those are the states that were stable in r²SCAN or might become so, and the hybrid hasn't tested any other charge. The valence-band top is the perfect cell's highest level, moved by r²SCAN's step from its k-point to the true top, and the gap of 4.8 eV is HSE06's by our DFT code.", "As the Fermi level rises through the gap, the defect's charge goes from +2 to +1, then 0. (+2/+1) lies 3.65 eV above the valence-band top and 1.12 eV below the conduction-band bottom. (+1/0) lies 4.24 eV above the valence-band top and 0.53 eV below the conduction-band bottom. No negative state was found to be stable in the gap.", "Counting from the valence-band top, the study from r²SCAN's energies, in the same gap, has (+2/+1) at 3.41 eV; (+1/0) unsettled at 4.31 eV. That study's energy at a charge of +1 isn't plain r²SCAN's, whose self-interaction tends to spread a carrier. The trapped electron's energy is taken from its orbital, as calculated in the same structure without that carrier.", "At a charge of +2, its 2 nearest V (at first 1.77 Å away) move about 0.9 Å outwards. At a charge of +1, with one unpaired electron and 80% of the atoms' spin on one V, its 2 nearest V (at first 1.77 Å away) move about 0.85 Å outwards. At a charge of 0, its 2 nearest V (at first 1.77 Å away) move about 0.25 Å inwards.", "At a charge of +1, HSE06 leaves a force of 0.9 eV/Å, net of any in the perfect cell, on an atom, so that state might gain up to some tenths of an eV by relaxing. With self-interaction taken out, the study in r²SCAN traps an electron 1.37 eV from the conduction-band bottom, at a charge of +1. Methods can differ by half an eV or more on such a carrier, even on one structure.", "No run was made at a negative charge, since the search stops where PBEsol shows no level of the defect's own for more electrons, so such a state isn't ruled out."]}, "run_times": {"this_property": ["Our DFT code, r²SCAN single point (11 atoms, 60 k-points): 8 s on 4 vCPUs (AMD EPYC).", "Our DFT code, HSE06 single point with band energies (11 atoms, 36 k-points, bands at 4 k-points): 43 s on 16 vCPUs (AMD EPYC).", "Our DFT code, r²SCAN single point with band energies (11 atoms, 135 k-points, bands at 4 k-points): 10 s on 4 vCPUs (AMD EPYC).", "Our DFT code, r²SCAN DFPT Γ-point phonons, permittivity and Born charges with their ground state (11 atoms, 60 k-points, further k-points of its own for the field's response): 19 s on 16 vCPUs (AMD EPYC).", "pydefect, finite-size charge corrections, 12 runs: 2 to 3 s each on 4 vCPUs, summing to 26 s.", "Its runs, timed or not, include those on the perfect crystal, and the semilocal search for the defect's structures."]}}